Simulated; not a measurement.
{"formula": "K2SnCl6", "space_group": "Fm-3m", "property": "band gap under pressure", "method": {"name": "r²SCAN+rVV10, from cells of slightly less and more volume with the shape and atoms relaxed, at 0 K", "program": "dft", "known_error": "In our tests of r²SCAN on nine mostly stiff crystals without moments, the gap's dE/d ln V was on average 1.0 eV from the measured one and its dE/dP 7 meV per GPa, though a soft crystal's error per GPa can be many times that."}, "notes": ["The slopes leave out spin–orbit coupling, which can change them.", "The remaining notes are on the crystal's structure and ground state.", "A real form can lie above another if it is made at high pressure or temperature. DFT can also misrank two forms, as r²SCAN puts rutile above anatase, and hcp Co above bcc.", "The gap of a halide in r²SCAN+rVV10 is typically 25 to 35% too narrow, by our tests."], "caution": "The crystal's structure or ground state is in some doubt; see the notes after the results.", "structure": {"cell": {"a": 9.882}, "sites": [["K", "8c", 0.25, 0.25, 0.25], ["Sn", "4a", 0, 0, 0], ["Cl", "24e", 0.2465, 0, 0]], "relaxed_in": "r²SCAN+rVV10", "starting_structure": "a measured one from the Crystallography Open Database"}, "values": {"gap_slope_with_pressure_meV_per_GPa": -77.3, "gap_slope_with_log_volume_eV": 1.53, "least_direct_gap_slope_with_log_volume_eV": 1.53, "hydrostatic_bulk_modulus_GPa": 19.8}, "measured": ["Measured: bulk modulus 14.3 GPa."], "ground_state": {"method": "r²SCAN+rVV10", "program": "dft", "energy_above_hull_meV_per_atom": 6, "band_gap_eV": 2.86, "band_gap_with_spin_orbit_eV": 2.84, "magnetic_order": "none"}, "notes_on_the_results": {"notes": ["With 2% less and more volume (steps of 0.02 in ln V), and the shape and atoms relaxed, the pressure changes by +0.42 and −0.37 GPa, which is a bulk modulus of 19.8 GPa.", "The r²SCAN+rVV10 gap changes by −30 meV when squeezed and by +31 meV when stretched, so dE/d ln V is 1.53 eV and dE/dP is −77.3 meV per GPa.", "The gap stays direct, so the least direct gap has nearly the same slope.", "The remaining notes are on the crystal's structure and ground state.", "The crystal lies 6 meV per atom above another structure of this formula, one from the Materials Project in space group P2_1/c."]}, "run_times": {"this_property": ["r²SCAN+rVV10 relaxation in a fixed cell, 3 runs (9 atoms, 6×6×6 k-mesh): from 5 s to 8 s (both of those: 3 steps) on 16 vCPUs (AMD EPYC), summing to 20 s.", "r²SCAN+rVV10 single point with band energies, 3 runs (9 atoms, 4×4×4 k-mesh): from 5 s (bands at 8 k-points) to 6 s (bands at 22 k-points) on 4 vCPUs (AMD EPYC), summing to 17 s.", "Together these used 6.5 vCPU-minutes."]}}